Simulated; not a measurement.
{"formula": "C11H6N2O", "space_group": "P2_1/c", "property": "band gap", "method": {"name": "HSE06, without phonons or spin–orbit coupling, but for the values that name the coupling", "program": "dft", "known_error": ""}, "notes": ["Coordinates of k are in the reciprocal axes of the conventional cell."], "values": {"band_gap_eV": 3.79, "gap_type": "direct", "valence_top_at": "zone-boundary point k = (0, 0.5, 0)", "conduction_bottom_at": "zone-boundary point k = (0, 0.5, 0)", "least_direct_gap_eV": 3.79, "band_gap_with_spin_orbit_eV": 3.79}, "structure": {"cell": {"a": 3.817, "b": 6.823, "c": 33.663, "beta": 94.78}, "sites": [["C", "4e", 0.0555, 0.1872, 0.0517], ["C", "4e", 0.0622, 0.5073, 0.1389], ["C", "4e", 0.1061, 0.6776, 0.2026], ["C", "4e", 0.1239, 0.1586, 0.6156], ["C", "4e", 0.1259, 0.7283, 0.4868], ["C", "4e", 0.1212, 0.1682, 0.3791], ["C", "4e", 0.1828, 0.5105, 0.1797], ["C", "4e", 0.2858, 0.7341, 0.0181], ["C", "4e", 0.3121, 0.1839, 0.1332], ["C", "4e", 0.3681, 0.1477, 0.6969], ["C", "4e", 0.4322, 0.1912, 0.1732], ["H", "4e", 0.0417, 0.5515, 0.4357], ["H", "4e", 0.3385, 0.174, 0.0493], ["H", "4e", 0.3675, 0.0559, 0.1159], ["H", "4e", 0.4316, 0.7031, 0.0458], ["H", "4e", 0.4198, 0.5683, 0.3136], ["H", "4e", 0.4597, 0.1437, 0.7281], ["O", "4e", 0.0108, 0.6494, 0.9224], ["N", "4e", 0.037, 0.6843, 0.7204], ["N", "4e", 0.2706, 0.3003, 0.3939]], "relaxed_in": "r²SCAN+rVV10", "starting_structure": "a measured one from the Crystallography Open Database"}, "ground_state": {"method": "r²SCAN+rVV10", "program": "dft", "energy_above_hull_meV_per_atom": 441, "band_gap_eV": 2.96, "magnetic_order": "none"}, "notes_on_the_results": {"notes": ["The valence bands are as high at the zone-boundary point k = (0.5, 0.5, −0.5), to within 0.01 eV.", "Spin–orbit coupling doesn't change the gap in r²SCAN on this structure, and so is taken not to change HSE06's.", "The remaining notes are on the crystal's structure and ground state.", "Its volume ends 6% smaller than in the measured structure from which it began. The calculation leaves out thermal and zero-point expansion."]}, "run_times": {"this_property": ["HSE06 single point with band energies (80 atoms, 15 k-points, bands at 8 k-points): 37 s on 32 vCPUs (Intel Xeon).", "r²SCAN single point, 2 runs (80 atoms): 15 s (18 k-points) and 17 s (48 k-points) on 16 vCPUs (Intel Xeon).", "r²SCAN single point with band energies, 6 runs (80 atoms, 18 k-points): from 9 s (bands at 20 k-points) to 50 s (bands at 43 k-points) on 16 vCPUs, summing to 2.2 min.", "r²SCAN+SOC single point with band energies (80 atoms, 18 k-points, with a search for the band edges over many further k-points): 58 s on 16 vCPUs (Intel Xeon).", "Together these used 79 vCPU-minutes.", "Of these, the runs added for a study of the band edges with spin–orbit coupling (methods run: r²SCAN, r²SCAN+SOC) used 59 vCPU-minutes.", "A calculation may also rest on runs that weren't added for it."]}}